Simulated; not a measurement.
{"material": "amorphous Zn₇₀Sn₃₀ oxide", "family": "amorphous oxide semiconductors", "design": {"base": "Zn", "second": "Sn", "second_percent": 30, "third": null, "third_percent": 0, "fourth": null, "fourth_percent": 0}, "nominal_atomic_percent": {"O": 56.52, "Sn": 13.04, "Zn": 30.43}, "method": "One cell of this glass, which learned potentials quenched from the melt and DFT then relaxed. One cell's values scatter about the glass's. Springs kept the hot anions from pairing. So fast a quench leaves more disorder than a real glass has, and the composition may really crystallise or unmix. VASP then calculated the cells in r²SCAN+rVV10 at one k-point, without spin. A cell counts as relaxed if no force is over 0.15 eV/Å. A learned potential proposes how the ions follow a strain or a field, and directions in which it slides are pinned. That can leave one cell's modulus a fifth too high. The moduli are Voigt's averages, an upper bound. Neighbours are counted within 1.32 times the cation's usual distance to its three nearest anions, and their means are over the cations. The mean bond length averages each kind of bond's median. The formation energy is from the elements' crystals and molecules, whose runs had their own cutoff and k-meshes, with no correction. The electrons' responses are plain r²SCAN's. ε∞ is from our DFT code, by perturbation theory on a 3×3×3 mesh, with the cells as VASP had relaxed them. The ions' part of κ is VASP's, with Born charges from a finite field at one k-point. The spectrum is VASP's, of independent electrons on a 3×3×3 mesh, with the empty bands raised by HSE06's shift. Tauc's line is fitted where α is 30,000 to 200,000 per cm, and no gap is given where it ends well below the cells' lowest transitions. The index is at 633 nm, from our DFT code's ε∞, with that spectrum's dispersion.", "check_against_measurements": {"summary": "Against measurements on dense films and bulk glasses of oxides and oxynitrides, this method's mean error, and its root-mean-square error in a change, were: density 1% low and 5% (45 cases); Young's modulus 18% low and 21% (29 cases); index 1% high and 3% (34 cases); dielectric constant κ 3% low and 37% (76 cases); Tauc gap 13% low and 23% (31 cases, and 1 with no value). Over amorphous materials of all sorts, they were 1% high and 2% for 50 bond lengths, and 1% high and 13% for 53 coordination numbers. No formation energy or thermal conductivity was compared. Those cases had ε∞ from VASP's finite field at one k-point, so the index and κ with our DFT code's ε∞ haven't been compared with measurements.", "properties": {"density": {"bar": "met", "least_change_taken_as_resolved": "12%"}, "Young's modulus": {"bar": "missed, with an error in a change of 21% (23% among films), against a bar of 11% and 64% for predicting no change", "least_change_taken_as_resolved": "26%"}, "refractive index": {"bar": "missed, with an error in a change of 4.1% among films, against a bar of 3.5% and 19% for predicting no change", "least_change_taken_as_resolved": "7%"}, "dielectric constant κ": {"bar": "missed, with an error in a change of 37% (45% among films), against a bar of 15% and 90% for predicting no change", "least_change_taken_as_resolved": "57%"}, "mean bond length": {"bar": "missed, with an error in a change of 2.7% among films, against a bar of 2% and 22% for predicting no change", "least_change_taken_as_resolved": "4%"}, "mean coordination number": {"bar": "missed, with an error in a change of 13% (15% among films), against a bar of 10% and 69% for predicting no change", "least_change_taken_as_resolved": "17%"}}}, "atoms_in_the_cell": {"O": 56, "Sn": 13, "Zn": 30}, "density_g_per_cm3": 5.884, "youngs_modulus_gpa": 95.163, "mean_coordination": 4.674, "mean_bond_length_angstrom": 2.015, "formation_energy_ev_per_atom": -1.616, "static_dielectric_constant": 13.451, "refractive_index": 2.125, "bulk_modulus_gpa": 100.36, "shear_modulus_gpa": 35.457, "electronic_dielectric_constant": 4.237, "hse06_gap_between_levels_at_gamma_ev": 2.496, "failures": [], "structure_from_the_learned_potential": {"cubic_cell_side_angstrom": 10.771, "positions_angstrom": {"O": [[9.018, 4.439, 3.355], [2.929, 10.077, 8.58], [3.89, 6.168, 5.79], [9.64, 5.796, 8.825], [7.304, 0.079, 6.274], [0.485, 8.082, 8.836], [8.612, 8.247, 8.406], [2.224, 5.237, 9.739], [4.044, 3.46, 4.208], [5.22, 3.845, 6.892], [5.93, 8.518, 5.532], [8.711, 0.4, 9.101], [0.802, 3.062, 1.73], [0.22, 9.644, 4.244], [10.742, 2.743, 9.263], [5.949, 9.355, 8.399], [5.128, 7.518, 0.267], [10.271, 1.981, 6.14], [3.537, 7.2, 8.497], [6.331, 4.811, 2.39], [5.179, 0.828, 4.031], [8.191, 10.335, 3.549], [1.874, 4.262, 7.032], [0.54, 0.057, 9.841], [6.389, 5.795, 8.373], [10.535, 6.778, 3.535], [3.047, 4.31, 1.764], [10.672, 10.248, 7.245], [3.92, 1.887, 1.791], [8.166, 7.475, 3.089], [7.848, 6.46, 0.413], [2.659, 8.654, 3.306], [8.91, 7.759, 5.849], [2.055, 1.049, 4.217], [4.526, 6.869, 3.08], [6.888, 5.783, 4.976], [7.846, 3.559, 10.182], [4.316, 10.197, 0.544], [5.483, 9.451, 2.731], [8.011, 3.124, 7.58], [7.194, 2.582, 4.728], [4.54, 1.163, 6.581], [9.348, 1.25, 0.948], [2.396, 2.081, 10.127], [1.599, 0.423, 1.37], [1.385, 3.985, 4.195], [9.942, 5.277, 6.137], [9.586, 8.879, 0.647], [5.147, 4.297, 10.191], [3.178, 9.224, 6.037], [6.752, 2.063, 1.58], [6.05, 1.715, 9.259], [1.143, 7.38, 6.37], [6.959, 10.474, 0.558], [10.69, 5.648, 1.089], [2.325, 8.475, 0.446]], "Sn": [[5.415, 0.572, 1.881], [9.401, 7.035, 1.52], [5.364, 2.506, 5.383], [0.419, 1.743, 0.279], [10.163, 6.99, 7.336], [7.682, 1.513, 10.533], [2.438, 2.648, 2.971], [6.341, 3.657, 8.582], [8.827, 5.972, 4.636], [2.498, 10.443, 10.439], [9.865, 9.492, 9.4], [3.958, 8.304, 1.727], [6.465, 10.115, 4.517]], "Zn": [[7.368, 8.865, 7.008], [6.43, 6.652, 3.235], [5.907, 9.152, 10.311], [8.637, 10.285, 1.68], [4.702, 6.166, 9.647], [1.97, 7.196, 9.804], [5.894, 0.445, 7.804], [7.489, 3.318, 2.973], [0.176, 0.342, 5.436], [1.576, 4.886, 0.68], [10.279, 1.234, 8.053], [3.396, 0.207, 5.352], [1.568, 10.241, 2.977], [3.855, 3.099, 0.234], [0.068, 4.657, 2.859], [4.492, 4.915, 2.783], [7.913, 6.604, 9.298], [8.308, 1.875, 6.124], [1.153, 7.825, 4.431], [5.717, 5.783, 6.461], [2.514, 6.171, 7.258], [4.04, 7.878, 4.833], [9.241, 8.863, 4.263], [6.848, 4.788, 0.591], [1.852, 3.504, 8.806], [9.311, 3.964, 8.772], [0.304, 3.724, 5.895], [2.919, 4.551, 5.37], [4.218, 8.859, 7.715], [1.58, 9.28, 7.35]]}}, "structure_relaxed_by_dft": {"cubic_cell_side_angstrom": 10.749, "positions_angstrom": {"O": [[9.001, 4.456, 3.318], [2.937, 10.07, 8.552], [3.86, 6.152, 5.801], [9.628, 5.778, 8.816], [7.265, 0.068, 6.271], [0.485, 8.07, 8.833], [8.589, 8.229, 8.413], [2.216, 5.221, 9.652], [4.026, 3.443, 4.186], [5.207, 3.836, 6.882], [5.911, 8.474, 5.53], [8.697, 0.409, 9.08], [0.794, 3.072, 1.694], [0.217, 9.616, 4.225], [10.729, 2.733, 9.234], [5.938, 9.327, 8.39], [5.129, 7.493, 0.288], [10.238, 1.972, 6.118], [3.534, 7.197, 8.494], [6.315, 4.808, 2.384], [5.137, 0.809, 4.031], [8.164, 10.344, 3.563], [1.873, 4.212, 6.99], [0.546, 0.055, 9.815], [6.382, 5.788, 8.352], [10.521, 6.761, 3.544], [3.041, 4.292, 1.739], [10.656, 10.214, 7.211], [3.91, 1.865, 1.782], [8.149, 7.484, 3.091], [7.848, 6.455, 0.438], [2.649, 8.645, 3.298], [8.887, 7.75, 5.854], [2.02, 1.046, 4.211], [4.5, 6.848, 3.079], [6.866, 5.777, 4.955], [7.84, 3.552, 10.158], [4.316, 10.177, 0.551], [5.486, 9.416, 2.729], [7.98, 3.106, 7.561], [7.164, 2.559, 4.708], [4.501, 1.166, 6.584], [9.33, 1.25, 0.949], [2.42, 2.049, 10.087], [1.593, 0.447, 1.369], [1.371, 3.974, 4.166], [9.9, 5.26, 6.136], [9.582, 8.875, 0.662], [5.137, 4.298, 10.169], [3.166, 9.201, 6.018], [6.733, 2.064, 1.578], [6.017, 1.715, 9.263], [1.15, 7.342, 6.372], [6.958, 10.449, 0.562], [10.739, 5.709, 1.078], [2.317, 8.477, 0.452]], "Sn": [[5.412, 0.566, 1.885], [9.401, 7.037, 1.536], [5.334, 2.499, 5.374], [0.407, 1.739, 0.264], [10.144, 6.978, 7.331], [7.666, 1.509, 10.511], [2.423, 2.628, 2.945], [6.322, 3.654, 8.57], [8.805, 5.971, 4.629], [2.512, 10.456, 10.407], [9.843, 9.475, 9.397], [3.947, 8.287, 1.727], [6.437, 10.08, 4.518]], "Zn": [[7.353, 8.841, 7.008], [6.41, 6.66, 3.207], [5.914, 9.119, 10.297], [8.629, 10.271, 1.704], [4.699, 6.164, 9.633], [1.966, 7.191, 9.801], [5.843, 0.442, 7.813], [7.474, 3.316, 2.967], [0.222, 0.355, 5.409], [1.58, 4.839, 0.623], [10.265, 1.225, 8.017], [3.374, 0.207, 5.337], [1.543, 10.208, 2.946], [3.875, 3.086, 0.231], [0.089, 4.681, 2.831], [4.476, 4.9, 2.778], [7.897, 6.59, 9.296], [8.277, 1.85, 6.11], [1.168, 7.81, 4.441], [5.699, 5.783, 6.442], [2.503, 6.11, 7.301], [4.029, 7.848, 4.832], [9.215, 8.868, 4.278], [6.843, 4.782, 0.592], [1.869, 3.455, 8.755], [9.3, 3.948, 8.733], [0.285, 3.715, 5.864], [2.891, 4.567, 5.316], [4.213, 8.828, 7.69], [1.585, 9.241, 7.338]]}}, "run_times": ["r²SCAN response to a field in our DFT code, 4 runs (99 to 101 atoms): 29 to 32 s each on one H100."]}